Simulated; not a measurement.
{"formula": "C10H16Ag2Br4N4", "space_group": "P2_1/c", "property": "effective masses", "method": {"name": "r²SCAN+rVV10 without spin–orbit coupling or phonons, as the bare bands' conductivity masses, averaged over each edge's carriers at 300 K", "program": "The DFT code and BoltzTraP2 26.3.1"}, "notes": ["The layers lie in the bc plane.", "A carrier's mass is the harmonic mean over directions.", "The distance to the next band is the least at one k-point, among the states within 0.1 eV of the edge.", "Values are capped at 50 mₑ. A heavier mass is only rough, and the interpolation's noise can make it far too light.", "Coordinates of k are in the reciprocal axes of the conventional cell.", "The remaining notes are on the crystal's structure and ground state.", "r²SCAN+rVV10 puts Cu's and Ag's filled d levels too high, so such a compound's gap is typically 0.6 to 1.1 eV too narrow, and can close."], "caution": "Some of these results are doubtful; see the notes after them.", "structure": {"cell": {"a": 8.912, "b": 12.546, "c": 8.049, "beta": 103.83}, "sites": [["Ag", "4e", 0.0849, 0.1275, 0.0251], ["C", "4e", 0.0375, 0.5417, 0.954], ["C", "4e", 0.2202, 0.6578, 0.1572], ["C", "4e", 0.3208, 0.5101, 0.0805], ["C", "4e", 0.4346, 0.5639, 0.1913], ["C", "4e", 0.4502, 0.7334, 0.3598], ["N", "4e", 0.1885, 0.5705, 0.06], ["N", "4e", 0.3695, 0.6557, 0.2361], ["H", "4e", 0.0328, 0.1138, 0.5712], ["H", "4e", 0.054, 0.5107, 0.8328], ["H", "4e", 0.138, 0.7188, 0.1687], ["H", "4e", 0.3194, 0.0649, 0.5143], ["H", "4e", 0.4744, 0.698, 0.487], ["H", "4e", 0.3772, 0.6964, 0.8536], ["H", "4e", 0.4414, 0.2547, 0.1722], ["H", "4e", 0.4455, 0.0447, 0.2556], ["Br", "4e", 0.1836, 0.2334, 0.3217], ["Br", "4e", 0.2143, 0.5687, 0.5654]], "relaxed_in": "r²SCAN+rVV10", "starting_structure": "a measured one from the Crystallography Open Database"}, "values": {"electron_mass_mₑ": 5.0, "electron_masses_by_direction_mₑ": {"along b": 2.7, "at 8° from [101]": 5.9, "at 14° from [10−1]": 16}, "electron_mass_within_layers_mₑ": 4.4, "electron_density_of_states_mass_mₑ": 7.3, "effective_density_of_conduction_states_at_300_K_per_cm3": 4.9e+20, "conduction_bottom_at": "near k = (0.5, 0.25, 0)", "distance_to_the_next_conduction_band_eV": 0.0, "hole_mass_mₑ": 1.6, "hole_masses_by_direction_mₑ": {"along c": 0.59, "along b": 5.0, "normal to the bc plane": "over 50"}, "hole_mass_within_layers_mₑ": 1.1, "hole_density_of_states_mass_mₑ": 3.1, "effective_density_of_valence_states_at_300_K_per_cm3": 1.4e+20, "valence_top_at": "Γ", "distance_to_the_next_valence_band_eV": 0.0}, "ground_state": {"method": "r²SCAN+rVV10", "program": "dft", "energy_above_hull_meV_per_atom": 219, "magnetic_order": "none"}, "notes_on_the_results": {"notes": ["Holes, whose edge lies at Γ: 0.59 mₑ along c, 4.99 along b and 54 normal to the bc plane, with a harmonic mean of 1.58. Within the layers the mass runs from 0.59 mₑ along c to 4.99 along b, with a harmonic mean of 1.06. Their density-of-states mass, with all bands and valleys, is 3.07 mₑ. At the edge's own wavevector, the next band lies 0.13 eV lower. Among the states within 0.1 eV of the edge, that vertical distance falls to zero.", "HSE06 puts the conduction bottom at Γ, so the electrons' masses may differ from these."], "on_the_method": {"known_error": "We have no test on bands as narrow as its electrons', whose masses depend strongly on the functional, and whose real carriers often hop as small polarons, while in our tests the holes' masses of nine semiconductors were 13% off HSE06's."}}, "run_times": {"this_property": ["r²SCAN+rVV10 single point with band energies, 7 runs (72 atoms, 12 k-points): from 13 s (bands at 1 k-point) to 2.2 min (bands at 320 k-points) on 16 vCPUs (AMD EPYC), summing to 9.4 min.", "BoltzTraP2, band interpolation and Boltzmann transport (72 atoms, 9 bands, 658 irreducible k-points): 9 s on 4 vCPUs (AMD EPYC).", "Together these used 2.5 vCPU-hours."]}}